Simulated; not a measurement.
{"property": "binding of a point defect to a dislocation", "host": "Si", "host_structure": "diamond-cubic", "dislocation": "Frank partial of vacancy type", "burgers_vector": "1/3⟨111⟩, 3.14 Å long", "line": "⟨110⟩", "fault_plane": "{111}", "form": "5/7 ring, with every atom fourfold (rings as seen along the line), which in r²SCAN lies 0.07 eV/Å above the lowest form found", "defect": "interstitial Fe", "series": ["Interstitials at the Frank partial of vacancy type in Si, by defect", "Interstitial Fe at the dislocations of Si, by dislocation", "Interstitial Fe at the Frank partial of vacancy type in diamond-cubic elements, by host"], "definition": "The defect's energy in the perfect crystal less that at its best place found at the core, each over the same cell without it, so that a positive value means attraction. The defect is defined by the atoms added and removed, and may take any shape. The main value has the Fermi level at the middle of each method's own gap, and on each side the charge that HSE06 makes stable there, among those found. The cores' own bands keep their filling.", "cell": "A periodic cell of 616 atoms, 15.4 Å long along the line, has two straight dislocations of opposite sign, joined by a ribbon of intrinsic stacking fault. Each lies 16 Å from the nearest other, and the cell was strained to cancel its mean stress, except along the line. One dislocation takes the defect.", "method": "Plane-wave PAW DFT in our DFT code, at 0 K, with no vibrations or spin–orbit coupling. Every run has a cutoff of 330 eV (the middle of its fade, and below the program's default for many elements) and Gaussian smearing of 0.01 eV. r²SCAN relaxed the structures, at its own lattice. The values in HSE06 and a dielectric-dependent r²SCAN hybrid (8.5% exact exchange, which is 1/ε∞ in r²SCAN) are single points on those. Each supercell's energy follows our DFT code's search for lower electronic states, magnetic ones included. The reference is a perfect supercell of 576 atoms with the same length along the line. Forces are under 0.02 eV/Å, at the k-point (¼, ¼, ¼). Charged cells have Kumagai and Oba's correction, with r²SCAN's static permittivity (a mean of 11.7), and the two cells are aligned by the potential at the atoms farthest from the cores. A charge counts only where our own test finds its carriers bound to the defect, and not spread through the cell or along a core. A carrier that only a hybrid's own relaxation would trap is missed.", "search": "At the core the learned potential PET-OMat made 96 relaxations, from unlike hollows and other places and from random leaps. At each charge of the main search another learned potential relaxed 76 starts. In 168 more in all, the interstitial had changed places with a near atom. DFT relaxed 26 structures: the lowest of those, and at other charges its own lowest, and some for their likeness to the crystal's best. The perfect crystal was searched likewise, with 5 in DFT. At the charge +1 HSE06 prefers a state at the core whose place or spin is like the crystal's, and which lies 0.05 eV above r²SCAN's best in r²SCAN, so every method takes that one.", "known_errors": "This kind of calculation missed its small check against measurements. In Si, r²SCAN binds neutral O 44% and neutral B 90% more strongly than measured, and neutral Au 53% more weakly, though measurements average over sites. A weaker check of sites, mostly against images of nitride alloys, passed with 9 of 10: in eight cases in GaN, AlN and diamond (four from one experiment) r²SCAN puts the solute on the observed side of the core, as its size alone would, and in GaN it picks the dislocation that gathers more Al, but not the one that gathers more Mg. Binding energies in other hosts, and the charge levels, are unchecked. In 15 repeats, a cell with 1.8 times the atoms changed r²SCAN's binding by 0.025 eV (3%) on average, and by up to 0.08 eV (20%) for a charged dopant in GaAs. In 5, a longer line changed it by 0.016 eV (1%) on average. In 29 random cases, two searches from different seeds, one twice as wide and neither with exchanges of atoms, gave main values within 0.05 eV in 25. For a vacancy and an interstitial in SiC they differed by 0.6 and 0.7 eV (19 and 66%). In 6 cases the energy at some charge differed by over 0.1 eV, so the other charges and the levels are less sure. On 67 bindings in 14 semiconductors, r²SCAN in VASP differed by 0.024 eV (2%) on average, and at most by 0.18 eV (43%), for Cu in InP. That leaves out five in which VASP ended in another spin state, and those in which it gave no value. In 58 tests of r²SCAN, PBEsol and RPBE on small cells, these settings gave forces within 0.5% of those at 600 eV with the default cores.", "doubts": ["Some of these results are doubtful; see the notes after them."], "charge": {"at_the_core": 1, "in_the_perfect_crystal": 1}, "binding_energy_eV": {"r²SCAN": 0.53, "HSE06": 0.43, "dielectric-dependent r²SCAN hybrid": 0.48}, "agreement": "All find attraction. They span 0.10 eV, or 21% of their mean size.", "by_charge": {"+2": {"r²SCAN at the core": "leaves holes in a band", "r²SCAN in the perfect crystal": "leaves holes in a band"}, "+1": {"r²SCAN at the core": "6 Si at 2.28–2.71 Å, 3.0 μB", "r²SCAN in the perfect crystal": "10 Si at 2.41–2.80 Å, 3.0 μB", "binding_eV": {"r²SCAN": 0.53, "HSE06": 0.43}}, "0": {"r²SCAN at the core": "5 Si at 2.23–2.45 Å, 2.0 μB", "r²SCAN in the perfect crystal": "10 Si at 2.39–2.73 Å, 2.0 μB", "binding_eV": {"r²SCAN": 0.59, "HSE06": 0.6}}, "−1": {"r²SCAN at the core": "6 Si at 2.17–2.67 Å, 1.0 μB, but not stable while the clean core is neutral, so the core itself may hold these carriers", "r²SCAN in the perfect crystal": "not calculated"}, "−2": {"r²SCAN at the core": "leaves electrons in a band", "r²SCAN in the perfect crystal": "not calculated"}}, "charge_levels": {"about": "Transitions between the charges that count, in eV above the perfect crystal's valence edge, so with no shallow, hydrogen-like ones. HSE06 has only the charges that r²SCAN makes stable in or near its gap, at the core or in the crystal. The core's are given only within the window in which the clean core stays neutral, as judged by the clean array's bands and by opening a bond to trap two carriers.", "r²SCAN": {"crystal's_gap": 0.77, "in_the_perfect_crystal": {"+1/0": 0.15}, "window": [0.15, 0.54], "at_the_core": "none found", "binding_eV_with_the_Fermi_level_at_the_window's_ends": [0.59, 0.59]}, "HSE06": {"crystal's_gap": 1.15, "in_the_perfect_crystal": {"+1/0": 0.75}, "window": [0.17, 0.92], "at_the_core": {"+1/0": 0.59}, "binding_eV_with_the_Fermi_level_at_the_window's_ends": [0.43, 0.6]}}, "by_place": {"about": "r²SCAN's binding at each unlike place that it relaxed, with the charge 0 there and in the perfect crystal.", "columns": ["x from the core's middle (Å)", "y", "the clean site's volume (% over the crystal's)", "nearest atoms", "binding (eV)"], "rows": [[1.2, 1.0, 1.4, "5 Si at 2.23–2.45 Å", 0.59], [0.3, 0.0, -0.8, "6 Si at 2.17–2.58 Å", 0.48], [1.7, 1.2, 4.4, "8 Si at 2.32–2.82 Å", 0.43], [1.4, -1.9, 4.8, "7 Si at 2.20–2.64 Å", 0.38], [0.3, 2.1, 0.3, "7 Si at 2.36–2.72 Å", 0.34], [1.4, -1.6, 4.8, "5 Si at 2.19–2.49 Å", 0.34], [1.7, -1.0, 2.5, "5 Si at 2.25–2.49 Å", 0.34], [1.3, -0.8, 2.5, "7 Si at 2.34–2.74 Å", 0.27]]}, "structures_in_r²SCAN": {"about": "Of the main states. Atoms are given in Å from the guest, with z along the line, and at the core y normal to {111}. The crystal's nearest neighbours are 2.36 Å apart. An interstitial's clean site is the six nearest atoms of the clean cell. A Löwdin charge depends on its basis, and suits only a comparison of the two places.", "clean_core": {"period_ang": 3.85, "in_7.70_ang_of_line": {"rings_of_3_4_5_or_7_atoms": {"5": 4, "7": 6}, "atoms_without_their_four_usual_neighbours": {}}, "shortest_and_longest_bonds_ang": {"Si–Si": [2.26, 2.56]}, "least_and_greatest_bond_angle_deg": [85, 134]}, "at_the_core": {"ang_from_the_core's_middle": 1.7, "side": "away from the extra half-plane (stretched)", "clean_site's_Voronoi_volume_percent_over_the_crystal's": 2.8, "electron's_potential_energy_at_the_clean_site_over_the_far_atoms'_eV": -0.16, "nearest_atoms": "6 Si at 2.28–2.71 Å", "host_atoms_that_moved_over_0.3_bonds": 0, "Lowdin_charge_e": 0.75, "moment_added_to_the_cell_muB": 3.0, "guest's_Hirshfeld_moment_muB": 2.46, "charge_correction_eV": 0.06, "atoms": ["Fe 0.00 0.00 0.00", "Si 1.59 -1.23 1.08", "Si -2.28 0.05 -0.24", "Si 0.45 -2.14 -1.12", "Si 1.37 1.58 1.30", "Si -1.36 -1.23 1.81", "Si 0.42 2.59 -0.67", "Si -1.55 -1.26 -2.06", "Si -1.91 2.33 -0.46", "Si 1.42 1.50 -2.62", "Si 1.52 -1.05 -2.92", "Si 0.52 -2.20 2.92", "Si 0.40 2.64 3.24", "Si -2.04 -0.02 3.69"]}, "in_the_perfect_crystal": {"nearest_atoms": "10 Si at 2.41–2.80 Å", "host_atoms_that_moved_over_0.3_bonds": 0, "Lowdin_charge_e": 0.77, "moment_added_to_the_cell_muB": 3.0, "guest's_Hirshfeld_moment_muB": 2.46, "charge_correction_eV": 0.06, "atoms": ["Fe 0.00 0.00 0.00", "Si -0.09 -2.41 0.00", "Si -1.21 0.78 -1.94", "Si -1.20 0.78 1.95", "Si 2.29 0.83 0.00", "Si 2.18 -1.55 0.00", "Si 1.08 1.57 -1.91", "Si 1.08 1.57 1.91", "Si -1.19 -1.60 -1.95", "Si -1.19 -1.60 1.95", "Si -2.31 1.58 0.00"]}}, "notes_on_the_results": {"doubts": ["The main values are for the charge and the state that HSE06 prefers at the core. At that charge r²SCAN's own best binds by 0.05 eV more, and it may prefer another charge, so the methods agree more than they otherwise would."]}, "run_times": ["r²SCAN relaxation of the host alone in the dipole's cell, with a search for lower electronic states, in our DFT code (616 atoms): 462 s on 32 vCPUs (AMD EPYC).", "a search of a defect's sites and shapes, with the learned potential PET-OMat, 2 runs (576 to 616 atoms): 214 to 385 s each on 16 vCPUs (AMD EPYC).", "r²SCAN relaxation of the defect in the dipole's cell, with a search for lower electronic states, in our DFT code, 26 runs (617 atoms): 57 to 133 s each on one H100.", "relaxations with a learned potential, and not DFT, 14 runs (577 to 617 atoms): 6 to 21 s each on one shared H100.", "r²SCAN relaxation of the host after the guest has left, in the dipole's cell, with a search for lower electronic states, in our DFT code, 3 runs (616 atoms): 32 to 51 s each on one H100.", "HSE06 single point of the defect in the dipole's cell, with a search for lower electronic states, in our DFT code, 5 runs (617 atoms): 88 to 162 s each on one H100.", "HSE06 single point of the host alone in the dipole's cell, with a search for lower electronic states, in our DFT code (616 atoms): 51 s on one H200.", "r²SCAN relaxation of carriers that the clean core traps, in the dipole's cell, with a search for lower electronic states, in our DFT code, 2 runs (616 atoms): 401 to 707 s each on 32 vCPUs (AMD EPYC).", "dielectric-dependent r²SCAN hybrid single point of the defect in the dipole's cell, with a search for lower electronic states, in our DFT code, 2 runs (617 atoms): 118 to 155 s each on one H100.", "dielectric-dependent r²SCAN hybrid single point of the host alone in the dipole's cell, with a search for lower electronic states, in our DFT code (616 atoms): 67 s on one H200.", "r²SCAN relaxation of the host alone in the perfect supercell, with a search for lower electronic states, in our DFT code (576 atoms): 321 s on 32 vCPUs (AMD EPYC).", "r²SCAN relaxation of the defect in the perfect supercell, with a search for lower electronic states, in our DFT code, 5 runs (577 atoms): 716 to 1,216 s each on 32 vCPUs (AMD EPYC, Intel Xeon).", "HSE06 single point of the defect in the perfect supercell, with a search for lower electronic states, in our DFT code, 2 runs (577 atoms): 63 to 144 s each on one H200.", "HSE06 single point of the host alone in the perfect supercell, with a search for lower electronic states, in our DFT code (576 atoms): 47 s on one H100.", "dielectric-dependent r²SCAN hybrid single point of the defect in the perfect supercell, with a search for lower electronic states, in our DFT code (577 atoms): 138 s on one H200.", "dielectric-dependent r²SCAN hybrid single point of the host alone in the perfect supercell, with a search for lower electronic states, in our DFT code (576 atoms): 56 s on one H200."]}